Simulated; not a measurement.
{"formula": "Ti3SeBr4Cl3", "space_group": "P3", "property": "band gap", "method": {"name": "HSE06, without phonons or spin–orbit coupling", "program": "dft", "known_error": "In our tests on 44 magnetic insulators of 3d metals, HSE06 missed the measured gap, mostly an edge of absorption, by 0.7 eV on average, and was usually too wide."}, "notes": ["The least direct gap is taken within one spin.", "HSE06 can hold up moments and open a false gap in a compound that is really a metal, as many with one d electron or a mixed valence are.", "The remaining notes are on the crystal's structure and ground state.", "r²SCAN+U+rVV10 can choose the wrong magnetic order, or give one to a crystal that really has none.", "A U can give moments to a compound with one d electron that really has none, as it does the metal SrVO₃, and VO₂, whose ions really pair.", "With a U, an order of the d orbitals can distort a crystal far more than it really does."], "caution": "The crystal's structure or ground state is in some doubt; see the notes after the results.", "values": {"band_gap_eV": 2.24, "gap_type": "indirect", "valence_top_at": "M", "conduction_bottom_at": "A", "least_direct_gap_eV": 2.38, "least_direct_gap_at": "L", "sizes_of_the_largest_moments_within_atomic_spheres_μB": {"Ti": 0.82}}, "structure": {"cell": {"a": 7.323, "c": 6.097}, "sites": [["Ti", "3d", 0.1589, 0.3234, 0], ["Se", "1a", 0, 0, 0.7526], ["Br", "1b", "1/3", "2/3", 0.2661], ["Br", "3d", 0.3312, 0.1736, 0.2516], ["Cl", "3d", 0.0188, 0.5064, 0.7896]], "relaxed_in": "r²SCAN+U+rVV10 (U = 1.4 eV on Ti)", "starting_structure": "a calculated one, made by putting other elements into a structure from the Materials Project or the Crystallography Open Database and relaxing it with the learned potential PET-OMat"}, "ground_state": {"method": "r²SCAN+U+rVV10", "program": "dft", "energy_above_hull_meV_per_atom": 14, "band_gap_eV": 1.43, "magnetic_order": "ferromagnetic", "kind_of_order_is_decided_in_this_method": false}, "notes_on_the_results": {"notes": ["Both edges belong to the majority spin.", "The remaining notes are on the crystal's structure and ground state.", "The crystal's relaxation began in space group P3m1 with 11 atoms in the primitive cell, and didn't keep that symmetry.", "The magnetic order is undecided, since an order that lay near or below parallel spins in rougher runs has no final run on this structure."]}, "run_times": {"this_property": ["HSE06 single point with band energies (11 atoms, 36 k-points, bands at 6 k-points, spin-polarised): 51 s on 16 vCPUs (AMD EPYC)."]}}